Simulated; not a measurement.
{"formula": "US2Br2", "space_group": "C2/m", "property": "refractive index and optical absorption", "method": {"name": "r²SCAN+rVV10 by independent particles, moved to HSE06's gap, without excitons, local fields, phonons or spin–orbit coupling", "program": "dft", "known_error": "We have no test on magnets, and in our tests on 54 other crystals with direct gaps over 1.2 eV, it missed the refractive index measured below the gap by 3% on average."}, "notes": ["Spin–orbit coupling, which is left out, splits a partly filled f shell, and may change the gap and this spectrum markedly.", "The onsets share the error of HSE06's gap. We have no test on such magnets, and in our tests on four magnetic dioxides of actinides HSE06 missed the measured gap by 0.3 eV on average.", "The remaining notes are on the crystal's structure and ground state.", "A partly filled 5f shell has several states in r²SCAN, and a calculation can end in one that is up to 0.1 eV per atom above the lowest, with another gap and another ranking of the magnetic orders.", "The ground state's moments on uranium are the spins alone, without the orbital moments that spin–orbit coupling brings. The real moments on uranium, and their order, may be quite different, or they may vanish.", "r²SCAN puts the filled 5f levels of uranium too high and the empty ones too low, so the real gap may be much wider than r²SCAN's, as it was by 1.5 to 2 eV in our tests of three dioxides.", "r²SCAN+rVV10 can choose the wrong magnetic order, or give one to a crystal that really has none."], "caution": "Some of these results are doubtful; see the notes after them.", "structure": {"cell": {"a": 7.089, "b": 12.799, "c": 7.033, "beta": 111.78}, "sites": [["U", "4g", 0, 0.1447, 0], ["S", "4i", 0.1325, 0, 0.3139], ["S", "4i", 0.311, 0, 0.1399], ["Br", "8j", 0.2366, 0.1985, 0.7483]], "relaxed_in": "r²SCAN+rVV10", "starting_structure": "a calculated one, made by putting other elements into a structure from the Materials Project or the Crystallography Open Database and relaxing it with the learned potential PET-OMat"}, "values": {"refractive_index_at_long_wavelengths": 2.1, "electronic_permittivity": 4.43, "refractive_index_at_589_nm": 2.19, "refractive_index_at_589_nm_by_polarisation": {"at 39° from c": 2.09, "at 18° from a": 2.22, "along b": 2.27}, "birefringence_at_long_wavelengths": 0.133, "birefringence_at_589_nm": 0.175, "abbe_number": null, "onset_of_direct_absorption_at_1_per_μm_eV": 2.74, "onset_above_band_gap_eV": 0.09, "onset_of_direct_absorption_at_10_per_μm_eV": 3.46, "direct_absorption_at_589_nm_per_μm": 0, "efficiency_of_an_ideal_solar_cell_0.5_μm_thick_by_direct_absorption_percent": 6.5}, "ground_state": {"method": "r²SCAN+rVV10", "program": "dft", "energy_above_hull_meV_per_atom": 0, "magnetic_order": "antiferromagnetic"}, "notes_on_the_results": {"notes": ["Every transition is moved up by 1.73 eV, which makes the least direct gap 2.74 eV, as in HSE06. The band gap in HSE06 is 2.66 eV, and without phonons nothing is absorbed between the two.", "The transition across r²SCAN+rVV10's least direct gap is forbidden or nearly so: its Kane energy 2|p|²/m is under 0.01 eV. No transition at that point up to 3.0 eV higher has a mean Kane energy of 1 eV.", "Some polarisation reaches 1 per μm at 2.74 eV, and at 3.47 eV all of them do, a spread of 0.72 eV. The first polarisation lies at 20° from a and the last at 29° from c, 19° apart. In between, the strongest absorption falls back to 0.13 per μm, at 3.21 eV.", "Up to 10 eV, the mean ε₂, smoothed by 0.1 eV, has peaks of 2.5 at 4.4 eV, 3.3 at 6.5 eV and 6.2 at 8.8 eV.", "The mean index rises by 0.0945 from 656 to 486 nm, for an Abbe number of 12.6, which doesn't count, since the crystal absorbs at or near those wavelengths.", "Sunlight (AM1.5G) offers 4.4 mA/cm² above the band gap of 2.66 eV, of which a film 500 nm thick on a mirror, with no reflection at its front, absorbs 3.0 by direct transitions. With only the radiative loss of a perfect absorber with that gap, a film's efficiency would be 6.5%. That is as uncertain as the absorption near the edge.", "The shift exceeds the gap that it corrects, so the strength of the absorption near the edge is uncertain. Where that absorption is strong, the index is uncertain too, even at long wavelengths. In a magnet one shift for all transitions is crude, and those within an ion's own shell, which colour many such crystals, are missing. Local fields would lower the index and the absorption most for light polarised perpendicular to its layers. In our tests on four layered semiconductors, that index less the one within the layers was 0.2 to 0.6 too high, so a large birefringence may be half the real one, and a small one many times too small or of the wrong sign. With uranium, spin–orbit coupling could lower the edge by anything from almost nothing to about 1.2 eV, and no value from this spectrum is corrected for that. If p, d or f levels of uranium form a band edge, spin–orbit coupling mixes them, which can brighten a weak or forbidden transition, though not one that parity forbids, and can shrink the spread between polarisations. r²SCAN+rVV10 misplaces the f levels of uranium, so the transitions from or to them are unreliable."]}, "run_times": {"this_property": ["HSE06 single point with band energies, 2 runs (20 atoms, 12 k-points, bands at 8 k-points, spin-polarised): 15 to 17 min each on 16 vCPUs (Intel Xeon).", "PBEsol+U single point, 2 runs (20 atoms, 4 k-points, spin-polarised): 36 to 59 s each on 4 vCPUs (Intel Xeon).", "PBEsol+U search for the lowest filling of the orbitals (20 atoms, 4 k-points, spin-polarised, light settings): 2.5 min on 4 vCPUs (Intel Xeon).", "r²SCAN+rVV10 single point with independent-particle optics, 2 runs (20 atoms, 80 k-points, spin-polarised): 2.6 min (1 k-point for the optics, 80 empty bands) and 39 min (152 empty bands, k·p interpolation between the k-points) on 16 vCPUs (Intel Xeon).", "Together these used 20 vCPU-hours."]}}